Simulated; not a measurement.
{"formula": "Cu3VS4", "space_group": "P-43m", "property": "point defect", "of": {"defect": "interstitial H"}, "method": {"name": "r²SCAN supercell at one k-point, searched from several starting structures in PBEsol, corrected for its size, and set against HSE06's band edges", "program": "VASP 6.6.1, with our DFT code for the band edges and the permittivity, and pydefect 0.10.1 for the correction", "known_error": "This sort of defect wasn't checked systematically, but donors' levels deeper than 0.1 eV were 0.4 eV from measured ones on average, and anion vacancies' 0.6 eV; formation energies were 0.5 eV off for Schottky and Frenkel pairs, nearly all in halides, and a like calculation of neutral oxygen vacancies was 0.8 eV off."}, "notes": ["Charges from +1 to −1 were calculated, in a supercell of 64 atoms whose images lie 10.8 Å apart. There, at one mean-value k-point, away from Γ, VASP relaxed ten defect structures with PBEsol, and then, with r²SCAN, the best at each charge that the defect held. A relaxation stops, often at its first step in the second functional, once it is predicted to gain under 4 meV more in the first or 8 meV in the second, and that gain is counted. One that runs out of steps may have up to 50 meV left. The size correction (after Kumagai and Oba) uses a static permittivity of 7.2.", "H₂ is taken as no richer than at 1000 K and 1 bar, and all else is at 0 K. Steam and hydrogen's other gaseous compounds are counted only as solids at 0 K, so in a crystal that hydrogen reduces easily the true formation energy is higher.", "The remaining notes are on the crystal's structure and ground state.", "r²SCAN puts Cu's and Ag's filled d levels too high, so such a compound's gap is typically 0.6 to 1.1 eV too narrow, and can close."], "caution": "Some of these results are doubtful; see the notes after them.", "values": {"host_band_gap_eV": 2.04, "stable_charges": [1, 0, -1], "transition_levels": [{"charges": "+1/0", "above_valence_band_eV": 0.9, "below_conduction_band_eV": 1.14}, {"charges": "0/-1", "above_valence_band_eV": 1.98, "below_conduction_band_eV": 0.05}], "formation_energy_with_fermi_level_at_valence_band_top_eV": {"+1": 1.05, "0": 1.95, "-1": 3.93}, "formation_energy_with_fermi_level_in_mid_gap_eV": 1.95, "growth_for_these_energies": {"favours_the_defect": "most", "chemical_potentials_from_elements_at_0_K_eV": {"H": -0.71}, "in_equilibrium_with": ["H₂ gas at 1000 K and 1 bar"]}, "unpaired_electrons": {"+1": 0, "0": 1, "-1": 0}, "capture_of_a_carrier": {"charge_before": 1, "captures": "electron", "zero_phonon_line_eV": 1.14, "relaxation_energy_eV": 0.15, "mean_phonon_energy_meV": 59, "huang_rhys_factor": null, "classical_barrier_to_nonradiative_capture_eV": 1.67, "emission_peak_if_radiative_eV": 0.99, "emission_width_at_300_K_eV": 0.24}}, "structure": {"cell": {"a": 5.375}, "sites": [["Cu", "3c", 0, 0.5, 0.5], ["V", "1b", 0.5, 0.5, 0.5], ["S", "4e", 0.2632, 0.2632, 0.2632]], "relaxed_in": "r²SCAN", "starting_structure": "a measured one from the Crystallography Open Database"}, "ground_state": {"method": "r²SCAN", "program": "our DFT code", "energy_above_hull_meV_per_atom": 0, "magnetic_order": "none"}, "notes_on_the_results": {"notes": ["Aligned by the mean electrostatic potential, HSE06's valence-band top lies 0.58 eV below r²SCAN's, and its conduction-band bottom 0.26 eV above r²SCAN's, whose gap is 1.20 eV with the supercell's settings. Unless it is said below, a deep level stays put while those edges move, so its depth changes by that edge's shift.", "At a charge of +1, it has 1 S at 1.37 Å. At a charge of 0, with one unpaired electron and 82% of the atoms' spin on one V, it has 1 S at 1.34 Å. At a charge of −1, it has 1 V at 1.62 Å.", "At a charge of +1 the defect can capture an electron from the conduction-band bottom, which frees 1.14 eV. The atoms then move, by 2.4 amu^½ Å in mass-weighted distance, and give 0.15 eV to phonons, so the emission peaks at 0.99 eV. By the forces that set off that motion, the phonons' mean energy is 59 meV, and so the Huang–Rhys factor is 2.5. That makes the band 0.22 eV wide at half its height in the cold, and 0.24 eV at 300 K. The two states' parabolas cross 1.7 eV up, which is the classical barrier to capture without light. Any error in HSE06's gap passes into these energies. Stiff modes rule the phonons' mean energy, and far softer ones the atoms' motion, so that Huang–Rhys factor can't be trusted. In our tests in GaN, this method's emission peaks were 0.15 to 0.9 eV too low.", "The level (0/−1) lies inside r²SCAN's own conduction band, and would leave the gap if it moved with that edge to HSE06's. The level (0/−1) lies so near the conduction-band bottom that the charge −1 may not be stable. Only its likeliest places were calculated, so a lower one may have been missed. Only the nearest neighbours are listed, so longer bonds may be left out."]}, "run_times": {"this_property": ["Our DFT code, r²SCAN single point (8 atoms, 54 k-points): 7 s on 4 vCPUs (AMD EPYC).", "Our DFT code, HSE06 single point with band energies (8 atoms, 5×5×5 k-mesh, bands at 4 k-points): 64 s on 16 vCPUs (AMD EPYC).", "Our DFT code, r²SCAN single point with band energies (8 atoms, 128 k-points, bands at 4 k-points): 7 s on 4 vCPUs (AMD EPYC).", "Our DFT code, r²SCAN DFPT Γ-point phonons, permittivity and Born charges with their ground state (8 atoms, 5×5×5 k-mesh, further k-points of its own for the field's response): 19 s on 16 vCPUs (AMD EPYC).", "pydefect, finite-size charge corrections, 11 runs: 2 to 3 s each on 4 vCPUs, summing to 29 s.", "Its runs, timed or not, include those on the perfect crystal, and any on an element, but not those behind its hull of competing phases."]}}